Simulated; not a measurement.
{"formula": "RbNbSBr4", "space_group": "C2", "property": "refractive index and optical absorption", "method": {"name": "r²SCAN+rVV10 by independent particles, moved to HSE06's gap, without excitons, local fields, phonons or spin–orbit coupling", "program": "dft", "known_error": "In our tests on 54 crystals with direct gaps over 1.2 eV, it missed the refractive index measured below the gap by 3% on average, while Abbe numbers were about a quarter too high, and absorption near the edge was often only half the measured."}, "notes": ["The onsets share the error of HSE06's gap. We have no test on such crystals, and in our tests on other compounds of early transition metals HSE06 was usually wider than the measured gap, mostly an edge of absorption, by 0.4 to 1.0 eV.", "Coordinates of k are in the reciprocal axes of the conventional cell.", "The remaining notes are on the crystal's structure and ground state.", "The gap of a halide in r²SCAN+rVV10 is typically 25 to 35% too narrow, by our tests."], "caution": "Some of these results are doubtful; see the notes after them.", "structure": {"cell": {"a": 11.925, "b": 5.242, "c": 7.325, "beta": 110.1}, "sites": [["Rb", "2a", 0, 0, 0], ["Nb", "2b", 0, 0.5869, 0.5], ["S", "2b", 0, 0.9972, 0.5], ["Br", "4c", 0.1493, 0.4931, 0.333], ["Br", "4c", 0.163, 0.4906, 0.8242]], "relaxed_in": "r²SCAN+rVV10", "starting_structure": "a calculated one, made by putting other elements into a structure from the Materials Project or the Crystallography Open Database and relaxing it with the learned potential PET-OMat"}, "values": {"refractive_index_at_long_wavelengths": 2.18, "electronic_permittivity": 4.75, "refractive_index_at_589_nm": 2.35, "refractive_index_at_589_nm_by_polarisation": {"at 53° from a": 2.28, "at 33° from c": 2.34, "along b": 2.43}, "birefringence_at_long_wavelengths": 0.13, "birefringence_at_589_nm": 0.144, "abbe_number": null, "onset_of_direct_absorption_at_1_per_μm_eV": 2.78, "onset_above_band_gap_eV": 0.2, "onset_of_direct_absorption_at_10_per_μm_eV": 3.22, "direct_absorption_at_589_nm_per_μm": 0, "efficiency_of_an_ideal_solar_cell_0.5_μm_thick_by_direct_absorption_percent": 6.8}, "ground_state": {"method": "r²SCAN+rVV10", "program": "dft", "energy_above_hull_meV_per_atom": 26, "magnetic_order": "none"}, "notes_on_the_results": {"notes": ["Every transition is moved up by 0.74 eV, which makes the least direct gap 2.73 eV, as in HSE06. The band gap in HSE06 is 2.59 eV, and without phonons nothing is absorbed between the two.", "The transition across r²SCAN+rVV10's least direct gap, at the zone-boundary point k = (1, 0, 0), is forbidden or nearly so: its Kane energy 2|p|²/m is under 0.01 eV. The first transition at that point whose mean Kane energy is 1 eV or more lies 0.62 eV higher.", "Some polarisation reaches 1 per μm at 2.76 eV, and at 3.05 eV all of them do, a spread of 0.29 eV. The first polarisation lies nearly perpendicular to the bc plane and the last along b, 90° apart.", "Up to 10 eV, the mean ε₂, smoothed by 0.1 eV, has peaks of 7.4 at 3.9 eV, 3.7 at 6.1 eV and 2.9 at 7.3 eV.", "The mean index rises by 0.1812 from 656 to 486 nm, for an Abbe number of 7.5, which doesn't count, since the crystal absorbs at or near those wavelengths.", "Sunlight (AM1.5G) offers 5.2 mA/cm² above the band gap of 2.59 eV, of which a film 500 nm thick on a mirror, with no reflection at its front, absorbs 3.2 by direct transitions. With only the radiative loss of a perfect absorber with that gap, a film's efficiency would be 6.8%.", "Spin–orbit coupling, which is left out, narrows the band gap by 0.06 eV, and may move the onsets by as much.", "The remaining notes are on the crystal's structure and ground state.", "The crystal's strongest bonds, judged by their lengths, formed layers before its relaxation, and now form a three-dimensional network."]}, "run_times": {"this_property": ["HSE06 single point with band energies (7 atoms, 48 k-points, bands at 5 k-points): 25 s on 16 vCPUs (Intel Xeon).", "r²SCAN+rVV10 single point with independent-particle optics (7 atoms, 72 k-points, 36-point k-mesh for the optics, 72 bands, k·p interpolation between the k-points): 53 s on 4 vCPUs (Intel Xeon).", "r²SCAN+rVV10 single point with independent-particle optics (7 atoms, 72 k-points, 1 k-point for the optics, 19 empty bands): 49 s on 4 vCPUs (Intel Xeon).", "Together these used 13 vCPU-minutes."]}}